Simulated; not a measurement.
{"formula": "NdS2", "space_group": "P4/nmm", "property": "orbital make-up of the electronic states", "method": {"name": "r²SCAN, with Löwdin's projections of the states", "program": "our DFT code", "known_error": "In our tests on 61 crystals, our DFT code and VASP agreed within 0.05 eV on a centre and 1 point on a share nine times in ten, but another choice of orbitals often changes a share by 10 to 60% of itself, and typically moves a centre by 0.1 eV, or by 0.3 for an early metal's d and 0.7 for a metal's p."}, "notes": ["Our DFT code projects the states on free atoms' orbitals, made orthogonal by Löwdin's method, and our own script averages over energy, so counts and shares are approximate.", "A shell's centre is the mean energy of the middle 80% of its filled states, over all its element's atoms, and its marks are the means around their 10% and 90% points. Its count includes its share of the bonds, so a formally empty shell has one too.", "Energies are from the Fermi level, and states are counted down to −17 eV. A shell may have gaps between its marks, so its centre is a mean and needn't be a level. Weight in a distant band can pull a mark far out, and the centre too.", "Densities of states are of both spins, and are converged to about 5%, except beside narrow peaks and in dips. Those at the Fermi level are averaged over about 0.1 eV, so beside a steep edge they take in its tail.", "The rest of the states lies in shells that aren't named, such as most elements' outer s, or in no orbital, as between the atoms. Most metals' empty p shells aren't projected on, so their neighbours' counts and shares take in part of that weight.", "The d shell of Nd is wide enough to take in part of the neighbours' states, so its weight in the filled states and at the Fermi level can be too high.", "The remaining notes are on the crystal's structure and ground state.", "A real form can lie above another if it is made at high pressure or temperature. DFT can also misrank two forms, as r²SCAN puts rutile above anatase, and hcp Co above bcc.", "Nd is calculated as trivalent, with its 4f electrons held in the core, so their moment and levels are left out. Its PAW file is pslibrary's, regenerated with an added f projector that was set by agreement with VASP."], "caution": "The crystal's structure or ground state is in some doubt; see the notes after the results.", "values": {"filled_shells": {"Nd 5d": {"electrons_per_atom": 1.8, "centre_eV": null, "lower_mark_eV": null, "upper_mark_eV": -2.0}, "S 3p": {"electrons_per_atom": 4.5, "centre_eV": -3.03, "lower_mark_eV": -5.0, "upper_mark_eV": -1.4}}, "states_at_the_fermi_level_per_eV_per_atom": 0.15, "mean_states_per_eV_per_atom_in_ranges_from_the_fermi_level": {"−1.5 to 0 eV": 0.25, "−0.3 to 0 eV": 0.15, "0 to 0.3 eV": 0.16, "0 to 1.5 eV": 0.21}, "shares_at_the_fermi_level_percent": {"S 3p": 89, "Nd 5d": 6, "the rest": 5}, "states_at_the_fermi_level_per_eV_per_atom_of_its_element": {"Nd 5d": 0.026, "S 3p": 0.2}}, "structure": {"origin_choice": 2, "cell": {"a": 3.981, "c": 8.199}, "sites": [["Nd", "2c", 0.25, 0.25, 0.2739], ["S", "2a", 0.75, 0.25, 0], ["S", "2c", 0.25, 0.25, 0.6334]], "relaxed_in": "r²SCAN", "starting_structure": "a calculated one from the Materials Project"}, "ground_state": {"method": "r²SCAN", "program": "our DFT code", "energy_above_hull_meV_per_atom": 94, "magnetic_order_without_4f_moments": "none"}, "notes_on_the_results": {"notes": ["Part of Nd 5d lies far down, among the s bands, which pull its lower mark down to −12.5 eV, and can pull its centre too, which comes out at −4.26 eV, so neither is given as a value.", "Within 1.5 eV of the Fermi level the density of states, per eV and atom and averaged over about 0.1 eV, is highest (0.54) at −1.45 eV. Within 1.5 eV of the Fermi level it is lowest (0.15) at −0.30 eV.", "The remaining notes are on the crystal's structure and ground state.", "The crystal lies 94 meV per atom above another structure of this formula, one from the Materials Project in space group P2_1/c."]}, "run_times": {"this_property": ["Our DFT code, r²SCAN single point with density of states (6 atoms, 405 k-points, 2,312-point k-mesh for the density of states): 19 s on 4 vCPUs (AMD EPYC)."]}}